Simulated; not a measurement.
{"formula": "Ba5Sb3F", "space_group": "I4/mcm", "property": "barrier to an ion's migration", "of": {"ion": "Ba", "charge": 2, "mechanism": "vacancy", "path": "the easiest"}, "method": {"name": "HSE06 in a supercell, on paths from nudged elastic bands in the learned potential PET-MAD", "program": "The DFT code, with UPET 0.3.1 and ASE 3.30 for the paths", "known_error": "In our tests on 21 barriers of charged defects in insulators, nearly all of them vacancies, HSE06 missed the measured one by 0.16 eV on average and was too low in 17, where r²SCAN missed by 0.13 eV."}, "notes": ["The barrier is the least energy, above the lowest form of one isolated vacancy, at which the hops that were found join into an endless path. The energy to make the vacancy, its binding to other defects, and zero-point motion are left out.", "The potential's own figures and the size corrections come from structures that the learned potential PET-MAD relaxed and DFT didn't. The potential was trained on r²SCAN, and has no notion of charge.", "Each energy has its own size correction, for the strain between the defect and its periodic copies, which the potential finds in a cell of 288 atoms.", "HSE06 samples the supercell's whole zone with a mesh of 2 k-points.", "An element's sites are numbered in the order in which the structure lists them.", "The search follows a limited number of forms and hops, and can miss a lower path.", "Fixed settings of the search for hops, unless a run says otherwise: BFGS relaxes the defect's forms to 0.015 eV/Å or for 150 steps, whichever comes first. Each hop is first relaxed halfway along, in up to 5 of the roomiest ways past the atoms in between. Only hops that may bear on a barrier, and a few more, get a band, by one of those ways. Another way gets one only if its middle lies below that band's top, so a lower way can be missed. A band starts with 5 to 9 images between its ends, and has springs of 1 eV/Å² and the improved tangent. FIRE moves it to 0.3 eV/Å or for 25 steps, and then, with its top image climbing and looser limits for the others, to 0.04 eV/Å or for 80 steps. A band that passes a resting place is split there. A top image that hasn't settled is then moved on its own, by BFGS. A hop is given up if its ends relax to other places, if over 0.12 eV/Å is left on its top image, or if an atom jumps over 2.2 Å between images. In a larger cell BFGS relaxes each form and saddle to 0.01 eV/Å or for 110 steps, with a saddle kept from moving along its unstable mode, or along its band if none is found. It counts as lost there if its fastest atom's distance to one of its 4 nearest neighbours changes by over 0.3 Å. Any band still running 120 minutes into the search is stopped, and so is any relaxation at 180 minutes.", "Fixed settings of the denser bands in PET-MAD: up to 12 hops that still have no saddle, and may decide the easiest path or the barrier that was asked for, get such bands from two starts, and keep the lower. Those have 7 to 35 images between their ends, whatever number the run has set, and springs of 5 eV/Å². FIRE moves them whole for up to 250 steps, and only then do their top images climb, by BFGS. They are given up 220 minutes into the search, and in this potential the search's other two limits on time are 180 minutes longer than usual.", "Fixed settings of DFT's correction of a hop: it takes up to 10 quasi-Newton steps, which start from the potential's force constants and move no atom over 0.2 Å. They end once the next is predicted to change the energy by under 0.02 eV, or 0.06 after the last that is allowed, and that change is added. A saddle whose first forces reach 0.15 eV/Å (rms) is also tested by a step off it, if any step is left. HSE06 takes its own such steps after the semilocal functional's, from that one's geometry and force constants wherever it has settled the cell.", "The values leave out spin–orbit coupling.", "The remaining notes are on the crystal's structure and ground state.", "Without spin–orbit coupling, a narrow gap in r²SCAN+rVV10 of a compound of Sb, Te, Hg or Tl can be too wide as well as too narrow.", "With spin–orbit coupling a gap in r²SCAN+rVV10 is usually too narrow, so it needn't be nearer the real one than the gap without."], "caution": "Some of these results are doubtful; see the notes after them.", "values": {"barrier_eV": 0.7, "hops_calculated_in_DFT": [{"between": "Ba2 and Ba1", "length_Å": 4.19, "saddle_above_the_lowest_form_eV": 0.7}], "energy_above_the_lowest_form_eV": {"Ba2": 0.0, "Ba1": 0.05, "the form that turned up along a path": 0.14}, "neighbours_of_the_moving_ion": {"at_the_limiting_saddle": "3 Sb at 3.23 to 3.34 Å and 1 F at 3.89 Å", "nearest_other_atom_there": "Ba at 4.06 Å", "nearest_Sb_there_had_they_not_moved": "2.93 to 3.11 Å", "nearest_Sb_when_it_is_on_its_lattice_site": "6 at 3.57 to 3.85 Å"}, "size_correction_in_the_barrier_eV": -0.02, "by_the_learned_potential_alone": {"barrier_eV": 0.75, "energies_along_the_limiting_hop_without_size_correction_eV": [0.09, 0.18, 0.43, 0.68, 0.83, 0.75, 0.41, 0.15, 0.08], "limiting_hop_bows_by_Å": 0.2}}, "structure": {"cell": {"a": 9.401, "c": 15.391}, "sites": [["Ba", "4c", 0, 0, 0], ["Ba", "16l", 0.1532, 0.6532, 0.1426], ["Sb", "4a", 0, 0, 0.25], ["Sb", "8h", 0.3488, 0.8488, 0], ["F", "4b", 0, 0.5, 0.25]], "relaxed_in": "r²SCAN+rVV10", "starting_structure": "a guess, made by putting other elements into another crystal's structure, and relaxing or resizing it with learned potentials"}, "ground_state": {"method": "r²SCAN+rVV10", "program": "dft", "energy_above_hull_meV_per_atom": 0, "magnetic_order": "none"}, "notes_on_the_results": {"notes": ["The supercell has 72 atoms and repeats every 13.3 Å, with the crystal's lattice held. The vacancy is made by removing Ba²⁺, against a uniform background charge, so no polaron goes with it. The lattice is r²SCAN+rVV10's, and HSE06's own could give another barrier. Nothing is added to HSE06 for the dispersion forces that the ground state's method has. The potential has no notion of charge, so its own energies may be those of another charge.", "In PET-MAD the perfect supercell is slightly unstable: relaxed from small random shifts, its atoms end up to 0.17 Å from their sites, and its energy falls by 0.8 meV per atom, or 0.06 eV in all. The hops are those of the distorted supercell, with one of each kind standing for the rest.", "As the potential relaxes it, without DFT, the vacancy can rest in several forms. The lowest turned up only along one of the paths, and is at Ba2. Another, which is 0.08 eV lower, is at Ba1. Another, which is 0.05 eV lower, is at Ba2. Those heights are against the first, which is the lowest in the cell of 72 atoms, but not in a larger one.", "The potential's figures are counted from its own lowest form, which it puts 0.03 eV below the one that is lowest in HSE06.", "The path that was followed crosses the crystal in the ab plane. With other hops, which only the potential followed here and puts no higher than the limiting one, a path crosses the crystal in all three directions.", "For comparison, r²SCAN+rVV10 by the DFT code puts the limiting saddle 0.74 eV above the same form of the vacancy, with the same correction for the cell's size, where HSE06 has 0.70.", "On the vacancy as r²SCAN+rVV10 had relaxed it, HSE06 found forces of 0.05 eV/Å (rms), and took 1 step, which moved atoms by up to 0.07 Å. On the saddle as r²SCAN+rVV10 had relaxed it, HSE06 found forces of 0.06 eV/Å (rms), and took 1 step, which moved atoms by up to 0.06 Å.", "Of 7 candidate hops, the potential has a finished band for 5. With no correction for the cell's size, it has the limiting hop's top at 0.83 eV. The lowest hops that this calculation left to the potential are one from Ba2 to Ba2, of 4.19 Å along ⟨111⟩, with its top at 0.27 eV; one from Ba2 to Ba2, of 4.07 Å along ⟨110⟩, at 1.17 eV; one from Ba2 to Ba2, of 4.39 Å in the bc plane, at 1.29 eV. Those with no finished band include one from Ba2 to Ba2, of 5.04 Å in the ab plane, whose roughly relaxed middle lies at 1.66 eV.", "HSE06's barrier was sought only for the easiest path. In the semilocal functional, the easiest path takes 0.74 eV, and joining hops into one network in all three directions takes 0.74 eV, by a calculation that rests partly on structures which only the potential relaxed.", "In the supercell the potential has 0.83 eV for the saddle that limits its own easiest path, and on the same structures, with no atom moved, a second potential, PET-OMat, has 0.36 eV."]}, "run_times": {"this_property": ["HSE06 single point (18 atoms, 2×2×2 k-mesh): 12 s on 16 vCPUs (AMD EPYC).", "HSE06 single point, 7 runs (71 atoms, 2 k-points, charged cell): 82 s to 3.5 min each on 32 vCPUs, summing to 14 min.", "r²SCAN+rVV10 single point (18 atoms, 2×2×2 k-mesh): 11 s on 4 vCPUs (AMD EPYC).", "r²SCAN+rVV10 single point, 13 runs (71 atoms, 2 k-points, charged cell): 17 to 34 s each on 16 vCPUs, summing to 4.6 min.", "The learned potential PET-MAD, relaxations and nudged elastic bands for a vacancy's hops, then single points of the smaller cell in PET-OMat (71 atoms, at least 5 paths, minima and saddles relaxed again with 287 atoms): 3.8 min on 16 vCPUs (Intel Xeon).", "The learned potential PET-MAD, finite-difference Hessian to precondition DFT's steps, 4 runs (71 atoms): 43 to 55 s each on 4 vCPUs (AMD EPYC), summing to 3.2 min.", "Together these used 10 vCPU-hours."]}}